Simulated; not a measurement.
{"formula": "Ti3Ir2Ge3", "space_group": "P-62m", "property": "magnetic moments under pressure", "method": {"name": "r²SCAN, from cells of slightly less and more volume with the shape and atoms relaxed, at 0 K", "program": "dft", "known_error": "In our tests of r²SCAN on three strongly magnetic metals, the net moment's fall with pressure was within 12% of the measured one in two of them, but three times too small in YFe₂, and in 29 crystals whose d ln m/d ln V was 1 or more, another meta-GGA found no magnetic order in half, and typically differed by a factor of two in the rest."}, "notes": ["The values leave out spin–orbit coupling."], "caution": "The crystal's structure or ground state is in some doubt; see the notes after the results.", "structure": {"cell": {"a": 7.089, "c": 2.917}, "sites": [["Ti", "3f", 0.3448, 0, 0], ["Ir", "2d", "1/3", "2/3", 0.5], ["Ge", "3g", 0.7127, 0, 0.5]], "relaxed_in": "r²SCAN", "starting_structure": "a calculated one from the Alexandria database"}, "values": {"log_moment_slope_with_log_volume": 3.56, "hydrostatic_bulk_modulus_GPa": 162}, "ground_state": {"method": "r²SCAN", "program": "dft", "energy_above_hull_meV_per_atom": 67, "magnetic_order": "ferrimagnetic", "kind_of_order_is_decided_in_this_method": false}, "notes_on_the_results": {"notes": ["With 2% less and more volume (steps of 0.02 in ln V), and the shape and atoms relaxed, in the same magnetic order, the pressure changes by +3.38 and −3.12 GPa, which is a bulk modulus of 162 GPa. Each 1% of volume changes a by 0.34% and c by 0.32%.", "The integral of the spin density's size, which is 0.17 μB per atom, changes by −7.59% when squeezed and by +6.64% when stretched, so d ln m/d ln V is 3.56. The net moment changes by −0.019 and +0.015 μB per formula unit.", "The remaining notes are on the crystal's structure and ground state.", "The magnetic order is undecided, since most of the net moment is that of Ti spins, alone or in chains or layers, on which the other spins' couplings largely cancel, and no order was obtained that differs only in that these alternate. DFT often gives a metal weak moments that the real one lacks, so this one's may not be real."]}, "run_times": {"this_property": ["r²SCAN relaxation in a fixed cell, 6 runs (8 atoms, 720 k-points, spin-polarised): from 25 s to 91 s (both of those: 2 steps) on 16 vCPUs, summing to 5.0 min."]}}